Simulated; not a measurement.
{"formula": "BaMg2AgAu", "space_group": "I4mm", "property": "optical response and colour of a metal", "method": {"name": "r²SCAN", "program": "dft", "known_error": "In our tests on 21 metals, its reflectance near 633 nm missed the measured one by 4 percentage points in the median, but by 19 to 28 in copper, TiN and AuAl₂, and in an earlier test by 38 in VN."}, "notes": ["The spectrum is that of independent particles, without local fields or spin–orbit coupling. The free electrons' damping isn't calculated, but taken as 0.1 eV. The transitions between bands are smeared by 0.1 eV, and their lifetimes, which would smooth peaks and dips, are left out.", "A reflectance is a flat surface's at normal incidence, and the colour is that of its mirror reflection in daylight. They and ε are means over polarisations. The film is free-standing and has that mean ε, and the sunlight is AM1.5G. The sphere is far smaller than the wavelength, and a value for a range is a mean over photon energy.", "r²SCAN puts the filled d bands of Ag and Au too high, so any transitions from them begin too low, in a true metal by some tenths of an eV.", "The lowest plasmon is taken as the first energy at which ε₁ rises through zero with an ε₂ under 2, or under 5 if that zero is sharp. The strongest peak of energy loss can lie far higher."], "values": {"unscreened_plasma_energy_of_free_electrons_eV": 4.65, "least_unscreened_plasma_energy_over_polarisations_eV": 4.12, "polarisation_of_plasmon_and_onset": "across c", "lowest_plasmon_eV": 4.23, "interband_onset_eV": null, "width_of_clear_window_above_plasmon_eV": 0.0, "reflectance_percent": {"450 nm": 71, "550 nm": 69, "633 nm": 71, "650 nm": 72}, "permittivity_at_633_nm": {"ε1": -12, "ε2": 11}, "interband_ε2": {"0.5 eV": 65, "0.75 eV": 60, "1 eV": 50, "1.25 eV": 29, "1.5 eV": 19, "2 eV": 10, "3 eV": 3.7, "5 eV": 4.3}, "plasmonic_quality_−ε1/ε2_at_633_nm": 1.1, "colour_CIELAB": {"L*": 87, "a*": 1, "b*": -1, "C*": 1}, "sunlight_absorbed_by_an_opaque_piece_percent": 26, "daylight_through_a_10_nm_film_percent": 35, "width_of_hyperbolic_range_eV": 0.0, "absorption_of_a_small_sphere_in_water_um2_per_um3": {"400 to 700 nm": 27, "700 to 1350 nm": 3.7}, "mean_interband_ε2_from_800_to_2500_nm": 44}, "structure": {"cell": {"a": 4.506, "c": 12.744}, "sites": [["Ba", "2a", 0, 0, 0], ["Mg", "4b", 0, 0.5, 0.2445], ["Ag", "2a", 0, 0, 0.3829], ["Au", "2a", 0, 0, 0.6168]], "relaxed_in": "r²SCAN", "starting_structure": "a calculated one from the Open Quantum Materials Database"}, "ground_state": {"method": "r²SCAN", "program": "dft", "energy_above_hull_meV_per_atom": 20, "magnetic_order": "none"}, "notes_on_the_results": {"notes": ["The free electrons' plasma energy is 4.65 eV (4.9 across c and 4.1 along c). The plasmon is given for light polarised across c, where the crystal conducts best. With the transitions between bands, the lowest plasmon lies at 4.23 eV, where that polarisation's ε₁ rises through zero and ε₂, with the free electrons' part, is 1.9. By axis, the lowest plasmons are: 4.23 eV across c and none under 8 eV (a zero at 0.52 eV is too damped) along c.", "Up to 8 eV, the mean ε₂ of the transitions between bands has a local peak of 4.3 at 5.0 eV. For light polarised across c, the ε₂ of the transitions between bands is already over 1 at 0.3 eV, the lowest energy that is looked at, so no onset is given. It is over 1 at the plasmon, so no clear window, in which it would stay under 1, opens there.", "At 633 nm, by axis, ε is −9.5 + 12i across c and −17 + 8.2i along c. Depending on the polarisation, it reflects 66% across c and 82% along c, a contrast of 17 points by the unrounded values.", "Between 0.5 and 5 eV, a small sphere of it in water absorbs with its most prominent peak at 3.64 eV, where its cross-section for each volume is 152 μm² per μm³ and ε is −2.7 + 2.2i for the polarisation that absorbs most. The sphere's plasmon needs ε₁ near −3.5 and a small ε₂.", "From 4.23 eV to 4.54 eV, ε₁ is negative for one polarisation and positive for another, and that is the widest of several such stretches. But to count as hyperbolic it has to be larger in size than ε₂ in both, and no such range is 0.05 eV wide. Within that stretch it comes nearest at 4.34 eV, where ε is 0.60 + 2.1i across c and −0.58 + 2.2i along c."]}, "run_times": {"this_property": ["r²SCAN single point with independent-particle optics (5 atoms, 512 k-points, 78 bands, k·p interpolation between the k-points): 53 s on 4 vCPUs (AMD EPYC)."]}}